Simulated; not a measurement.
{"formula": "CdZnTe2", "space_group": "Cm", "property": "orbital make-up of the electronic states", "method": {"name": "r²SCAN+rVV10, with Löwdin's projections of the states", "program": "our DFT code", "known_error": "In our tests on 61 crystals, our DFT code and VASP agreed within 0.05 eV on a centre and 1 point on a share nine times in ten, but another choice of orbitals often changes a share by 10 to 60% of itself, and typically moves a centre by 0.1 eV, or by 0.3 for an early metal's d and 0.7 for a metal's p."}, "notes": ["Our DFT code projects the states on free atoms' orbitals, made orthogonal by Löwdin's method, and our own script averages over energy, so counts and shares are approximate.", "A shell's centre is the mean energy of the middle 80% of its filled states, over all its element's atoms, and its marks are the means around their 10% and 90% points. Its count includes its share of the bonds, so a formally empty shell has one too.", "In our tests against measurement (in arXiv:1505.05245 and arXiv:2007.11150), r²SCAN put the d states of Zn and Cd 1.6 to 3.2 eV too high.", "Energies are from the valence-band top, and states are counted down to −17 eV. A shell may have gaps between its marks, so its centre is a mean and needn't be a level. Weight in a distant band can pull a mark far out, and the centre too.", "The shares of the highest filled and the lowest empty state are means over any states that are degenerate with them. Those within 0.3 eV can differ, since a flatter band nearby can outweigh that state.", "These states are calculated without spin–orbit coupling, which would split Te 5p.", "The remaining notes are on the crystal's structure and ground state.", "The gap in r²SCAN+rVV10 is typically 20 to 30% too narrow, by our tests.", "With spin–orbit coupling a gap in r²SCAN+rVV10 is usually too narrow, so it needn't be nearer the real one than the gap without."], "caution": "Some of these results are doubtful; see the notes after them.", "structure": {"cell": {"a": 16.469, "b": 4.433, "c": 7.714, "beta": 117.39}, "sites": [["Cd", "2a", 0, 0, 0], ["Cd", "2a", 0.2414, 0, 0.9093], ["Zn", "2a", 0.4921, 0, 0.4873], ["Zn", "2a", 0.7496, 0, 0.4172], ["Te", "2a", 0.0501, 0, 0.6985], ["Te", "2a", 0.3097, 0, 0.3185], ["Te", "2a", 0.5676, 0, 0.248], ["Te", "2a", 0.8088, 0, 0.7966]], "relaxed_in": "r²SCAN+rVV10", "starting_structure": "a calculated one from the Alexandria database"}, "values": {"filled_shells": {"Cd 4d": {"electrons_per_atom": 10.0, "centre_eV": -8.44, "lower_mark_eV": -8.6, "upper_mark_eV": -8.2}, "Zn 3d": {"electrons_per_atom": 10.0, "centre_eV": -6.89, "lower_mark_eV": -7.0, "upper_mark_eV": -6.7}, "Te 5s": {"electrons_per_atom": 1.9, "centre_eV": -11.04, "lower_mark_eV": -11.5, "upper_mark_eV": -7.7}, "Te 5p": {"electrons_per_atom": 5.1, "centre_eV": -2.27, "lower_mark_eV": -4.8, "upper_mark_eV": -0.8}}, "shares_within_0.3_eV_of_the_valence_band_top_percent": {"Te 5p": 93, "Cd 4d": 2, "Zn 3d": 2, "the rest": 3}, "shares_within_0.3_eV_of_the_conduction_band_bottom_percent": {"Te 5s": 26, "Te 5p": 10, "the rest": 64}, "shares_of_the_highest_filled_state_percent": {"Te 5p": 94, "Cd 4d": 2, "Zn 3d": 2, "the rest": 2}, "shares_of_the_lowest_empty_state_percent": {"Te 5s": 30, "Te 5p": 1, "the rest": 69}}, "ground_state": {"method": "r²SCAN+rVV10", "program": "our DFT code", "energy_above_hull_meV_per_atom": 19, "magnetic_order": "none"}, "notes_on_the_results": {"notes": ["The rest of the states lies in shells that aren't named, such as most elements' outer s, or in no orbital, as between the atoms. At the conduction-band bottom it is so large that the named shells are a poor description. Most metals' empty p shells aren't projected on, so their neighbours' counts and shares take in part of that weight.", "The remaining notes are on the crystal's structure and ground state.", "Another structure of this formula, one from the Materials Project in space group I-42d, lies 15 meV per atom below the crystal."]}, "run_times": {"this_property": ["Our DFT code, r²SCAN+rVV10 single point with density of states (8 atoms, 144 k-points, 1,352-point k-mesh for the density of states): 54 s on 16 vCPUs (AMD EPYC)."]}}